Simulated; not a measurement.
{"material": "A free film of monoclinic (P2₁/c) HfO2 with (-111) faces, 5 layers of cations thick, at its crystal's own lattice, with 1 × (O added as a peroxide) on each face of the cell", "series": ["A free film of monoclinic (P2₁/c) HfO2 with (-111) faces, 5 layers of cations thick, at its crystal's own lattice, with both faces ended alike. What changes is the ending.", "A free film of a compound in the phase monoclinic (P2₁/c) with (-111) faces, 5 layers of cations thick, at its crystal's own lattice, with 1 × (O added as a peroxide) on each face of the cell. What changes is the compound.", "A free film of monoclinic (P2₁/c) HfO2 with (-111) faces, 5 layers of cations thick, at its crystal's own lattice, with n × (O added as a peroxide) on each face of the cell. What changes is the number n.", "A free film of HfO2 with faces that come from the fluorite cube's {111}, 5 layers of cations thick, at its crystal's own lattice, with 1 × (O added as a peroxide) on each face of the cell. What changes is the phase and its face."], "method": "Plane-wave PAW DFT in VASP 6.6.1, with static nuclei and a 600 eV cutoff, on a neutral periodic film of Hf20O42 with 14 Å of vacuum and a dipole correction. It was cut from the crystal's r²SCAN+rVV10 structure (indexed on a cell of 5.087, 5.183 and 5.249 Å at 90.0°, 99.3° and 90.0°), with a face of 6.693 × 7.262 Å at 63.7°. Energies are on a 1×2 k-mesh that is shifted off Γ. Levels are on a 2×2 one with Γ, which can miss a band's edge, and so are HSE06's energies, as differences from r²SCAN+rVV10's. One-shot HSE06 is HSE06's energy and levels on r²SCAN+rVV10's orbitals, without self-consistency. There is no vibrational energy, substrate or electrode. The learned potential PET-MAD, with an electrostatic term of ours, relaxed 369 arrangements of a face on 1 cut of the crystal, with the inside held, and then 42 whole films. With its steps, r²SCAN+rVV10 relaxed 2 structures, and this is the lowest that keeps the phase. The others ended +0.19 eV from it. No larger cell was searched, and no other phase unless the film fell into it. Every atom was free, with no symmetry. The other functionals' values are single points on that structure and on its crystal's. By our own marks, a film keeps its phase if at most a twentieth of its middle layers' bonds break, as few are new, and as vectors they lie within 0.42 Å of the crystal's on average. A bond that moves by over 1.2 Å counts as broken.", "known_errors": ["We have no measured energy for this sort of ending.", "The crystals' ionisation energies in HSE06, one-shot or self-consistent, against 9 from photoemission on oxides and GaN: 7% off on average (our mark is 10%), and 3 are too large in size; the changes between them are 71% off (mark 50%), and 24 of 27 go the right way. This missed our marks.", "A search with twice the effort, from another seed, found a lower form, by over 0.02 J/m², in 3 of 34 films with an ending or moved ions that keep their phase. The largest gain was 0.09 J/m², or 8% of their mean surface energy.", "The records give the forms so found, but a film with no such start may have missed as much.", "In PBEsol, Quantum ESPRESSO's energies for each area differ from VASP's by 1.1% on average, in 82 of our bare films.", "On average over the 348 of our bare HfO2 films that had both, one-shot HSE06 differs from self-consistent HSE06 by 0.3% in the energy for each area, +0.05 eV (+0.6%) in the ionisation energy and +0.13 eV (+2.5%) in the gap.", "Another code, our DFT code, with its own PAW files, puts the polar, antipolar and tetragonal crystals' r²SCAN+rVV10 energies over the monoclinic's within 2.1 meV per cation of VASP's, and within 3.5%."], "thickness_at_the_crystal's_density_nm": 1.57, "r²SCAN+rVV10_phase": "Of the 50 bonds that its middle has as cut, it has broken 0, and it has made 0 new. As vectors they lie 0.02 Å from the crystal's. The coordination there is 6.7. So it keeps its phase.", "energies": {"about": "The film's energy over that of its crystal and the gases, for the area of its two faces, so it's their mean. The cell takes up 1 O2, as free molecules at 0 K.", "surface_energy_J_per_m2": {"r²SCAN+rVV10": 1.57, "r²SCAN": 1.367, "PBEsol": 1.232, "LDA": 1.331, "one-shot HSE06": 1.282, "spread_as_percent_of_the_main_value": 22}, "the_compound's_usual_phase": "monoclinic (P2₁/c)", "the_film's_energy_over_that_phase's_crystal_and_the_gases_meV_per_cation": {"r²SCAN+rVV10": 426.8, "r²SCAN": 371.6, "PBEsol": 335.0, "LDA": 361.8, "one-shot HSE06": 348.6}, "coverage": "2.30 × (O added as a peroxide) per nm²", "energy_of_the_change_from_the_bare_film_eV": {"for": "each (O added as a peroxide)", "r²SCAN+rVV10": 0.176, "r²SCAN": 0.283, "PBEsol": 0.146, "LDA": -0.179, "one-shot HSE06": 0.414, "methods_agree_on_the_sign": "no"}}, "r²SCAN+rVV10_stress": {"about": "The film's stress beyond its crystal's, as the mean of its two faces. It's positive where a face would shrink, and x is along the cell's first axis.", "surface_stress_N_per_m": {"xx": 2.33, "yy": 0.65, "xy": 0.93}}, "levels_eV": {"the_top's_vacuum_over_the_bottom's": {"r²SCAN+rVV10": 0.0, "r²SCAN": 0.0, "PBEsol": 0.0, "LDA": 0.0}, "about_the_edges": "Against the vacuum beside each face. The film's own edges are its last filled and first empty levels, wherever in the film they lie. The crystal's edges are those of the bulk, placed by the mean potential at the middle layers' cations, so they leave out surface states and confinement.", "the_film's_own_edges": {"r²SCAN+rVV10": {"top": {"ionisation_energy": 7.26, "electron_affinity": 3.19}, "bottom": {"ionisation_energy": 7.26, "electron_affinity": 3.19}, "gap": 4.07}, "one-shot HSE06": {"top": {"ionisation_energy": 8.02, "electron_affinity": 2.44}, "bottom": {"ionisation_energy": 8.02, "electron_affinity": 2.44}, "gap": 5.58}}, "the_crystal's_edges": {"r²SCAN+rVV10": {"top": {"ionisation_energy": 7.47, "electron_affinity": 2.91}, "bottom": {"ionisation_energy": 7.47, "electron_affinity": 2.91}, "gap": 4.56}, "one-shot HSE06": {"top": {"ionisation_energy": 8.2, "electron_affinity": 2.45}, "bottom": {"ionisation_energy": 8.2, "electron_affinity": 2.45}, "gap": 5.75}}, "change_in_the_crystal's_ionisation_energy_from_the_bare_film_as_the_faces'_mean": {"r²SCAN+rVV10": 0.19, "one-shot HSE06": 0.18, "methods_agree_on_the_sign": "yes"}, "a_triplet's_energy_over_this_state_in_r²SCAN+rVV10": "about 3.7. "}, "r²SCAN+rVV10_structure": {"about": "Coordinations are Hoppe's effective ones, with their weighted bond lengths. An anion's charge is Bader's, with its hydrogens'. A face's anions are those down to 1.2 Å under its outer layer of cations.", "space_group_within_0.05_A": "P-1", "its_cut_leaves_two_like_faces": true, "the_crystal": {"coordination": 6.8, "bond_A": 2.125, "bader_charge_e": 2.65, "anions": ["4 O on 3 cations at 2.08 Å, -1.30 e", "4 O on 4 cations at 2.19 Å, -1.35 e"]}, "layers_of_cations_from_the_top": {"coordination": [6.2, 6.8, 6.7, 6.8, 6.2], "bond_A": [2.11, 2.126, 2.124, 2.126, 2.11], "bader_charge_e": [2.63, 2.66, 2.65, 2.66, 2.63]}, "spacings_between_them_A": [3.158, 3.137, 3.137, 3.158], "their_changes_from_the_crystal's_percent": [0.7, 0.1, 0.1, 0.7], "each_face's_anions_and_any_foreign_ones_inside": {"top": ["1 O on 2 cations at 1.97 Å, -1.21 e", "3 O on 3 cations at 2.09 Å, -1.31 e", "2 O on 4 cations at 2.20 Å, -1.35 e", "1 O of a peroxide on 2 cations at 2.23 Å, -0.62 e", "1 O of a peroxide on 3 cations at 2.23 Å, -0.79 e"], "bottom": ["1 O on 2 cations at 1.97 Å, -1.20 e", "3 O on 3 cations at 2.09 Å, -1.31 e", "2 O on 4 cations at 2.20 Å, -1.35 e", "1 O of a peroxide on 2 cations at 2.23 Å, -0.62 e", "1 O of a peroxide on 3 cations at 2.23 Å, -0.79 e"]}, "cell_A": [[6.693, 0.0, 0.0], [3.221, 6.509, 0.0], [0.0, 0.0, 29.5]], "fractional_positions": {"O": "0.5286 0.9242 0.7634; 0.7759 0.2211 0.7554; 0.1566 0.3485 0.7398; 0.7218 0.8703 0.7326; 0.3935 0.5273 0.7233; 0.1209 0.8902 0.7128; 0.7975 0.5399 0.6903; 0.3587 0.0603 0.6812; 0.7027 0.1924 0.6709; 0.1015 0.5906 0.6482; 0.4531 0.7118 0.6363; 0.0076 0.2385 0.6291; 0.6967 0.8830 0.6145; 0.4170 0.2613 0.5974; 0.1013 0.9066 0.5845; 0.6586 0.4343 0.5768; 0.0169 0.5567 0.5646; 0.4042 0.9516 0.5421; 0.7591 0.0797 0.5293; 0.3177 0.6047 0.5217; 0.0002 0.2526 0.5082; 0.7234 0.6255 0.4918; 0.4059 0.2733 0.4783; 0.9646 0.7983 0.4707; 0.3194 0.9266 0.4579; 0.7068 0.3213 0.4354; 0.0651 0.4437 0.4232; 0.6224 0.9714 0.4155; 0.3067 0.6167 0.4026; 0.0270 0.9950 0.3855; 0.7161 0.6395 0.3709; 0.2707 0.1662 0.3637; 0.6223 0.2873 0.3518; 0.0211 0.6856 0.3291; 0.3651 0.8177 0.3188; 0.9263 0.3380 0.3097; 0.6029 0.9878 0.2872; 0.3302 0.3507 0.2767; 0.0020 0.0077 0.2674; 0.5672 0.5295 0.2602; 0.9479 0.6569 0.2445; 0.1952 0.9538 0.2366", "Hf": "0.5157 0.2066 0.7265; 0.0537 0.6360 0.7136; 0.4707 0.7618 0.7070; 0.9799 0.2074 0.7065; 0.8162 0.5700 0.6180; 0.3358 0.0264 0.6101; 0.7728 0.1230 0.6039; 0.3010 0.5723 0.5934; 0.1211 0.9410 0.5115; 0.6464 0.3863 0.5028; 0.0772 0.4918 0.4972; 0.6026 0.9371 0.4885; 0.4228 0.3057 0.4066; 0.9509 0.7550 0.3961; 0.3879 0.8516 0.3899; 0.9075 0.3080 0.3820; 0.7439 0.6706 0.2935; 0.2531 0.1162 0.2930; 0.6700 0.2420 0.2864; 0.2081 0.6714 0.2735"}}, "run_times": ["a crystal's r²SCAN+rVV10 relaxation in VASP, with steps from PET-MAD (12 atoms): 473 s on 16 vCPUs (AMD EPYC).", "a search of the faces with the learned potential PET-MAD, 5 runs (60 to 62 atoms): 174 to 301 s each on 16 vCPUs (AMD EPYC, Intel Xeon).", "a film's r²SCAN+rVV10 relaxation in VASP, with steps from PET-MAD, 3 runs (60 to 62 atoms): 506 to 847 s each on 16 vCPUs (AMD EPYC).", "relaxations with the learned potential PET-MAD, 2 runs (60 to 62 atoms): 35 to 51 s each on 8 vCPUs (Intel Xeon).", "a film's single points in VASP, in r²SCAN+rVV10, r²SCAN, PBEsol and the LDA, with Bader's charges by critic2, 2 runs (60 to 62 atoms): 738 to 967 s each on 16 vCPUs (AMD EPYC).", "a film's r²SCAN+rVV10 single point in VASP, as a triplet (62 atoms): 3,109 s on 16 vCPUs (AMD EPYC).", "a film's one-shot HSE06 single point in VASP, after one in r²SCAN+rVV10, 2 runs (60 to 62 atoms): 966 to 1,399 s each on 16 vCPUs (AMD EPYC).", "a crystal's single points in VASP, in r²SCAN+rVV10, r²SCAN, PBEsol and the LDA, with Bader's charges by critic2 (12 atoms): 213 s on 8 vCPUs (AMD EPYC).", "a crystal's one-shot HSE06 single point in VASP, after one in r²SCAN+rVV10, 2 runs (12 atoms): 135 to 283 s each on 8 vCPUs (AMD EPYC).", "a crystal's single points in VASP, in r²SCAN+rVV10, r²SCAN, PBEsol and the LDA, with Bader's charges by critic2 (12 atoms): 176 s on 16 vCPUs (AMD EPYC).", "a molecule's r²SCAN+rVV10 relaxation in VASP, with steps from PET-MAD, and its single points in the other functionals (2 atoms): 832 s on 16 vCPUs (AMD EPYC)."]}